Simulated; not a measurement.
{"material": "amorphous C₆₂H₂₁Si₁₇ at 2.788 g/cm³", "nominal_atomic_percent": {"C": 62.0, "H": 21.0, "Si": 17.0}, "how_its_cells_were_made": "Learned potentials (NEPs) cooled 6 melts of about 115 atoms (starting temperature 4000 K) at 8.8 to 35 K/ps, at the stated density. Of several coolings of each, the amorphous one of lowest energy was annealed by the learned potential PET-MAD. The amorphous ones were 5 from NEP89. VASP, in r²SCAN+rVV10 without spin, then relaxed each glass's atoms at 0 K. Springs hindered gas molecules from forming while it was hot. The density is an input. So fast a quench leaves far more dangling bonds than a real film has, and the composition may really crystallise or unmix.", "remarks": ["Some of these results are doubtful; see the notes after them."], "cell": "Number 3 of 5. One cell's values scatter about the glass's.", "atoms_in_the_cell": {"C": 70, "H": 24, "Si": 19}, "structure": {"method": "A learned potential's quench, last relaxed in r²SCAN+rVV10 by our DFT code.", "cubic_cell_side_angstrom": 9.409, "positions_angstrom": {"C": [[5.33, 0.37, 0.9], [6.63, 0.43, 0.39], [5.87, 2.88, 3.38], [2.62, 9.26, 4.74], [7.48, 5.95, 4.12], [2.45, 8.53, 5.95], [0.96, 3.46, 0.69], [2.24, 1.18, 0.19], [8.01, 5.34, 5.45], [7.73, 1.26, 0.83], [6.83, 7.05, 7.45], [6.28, 7.91, 8.39], [6.54, 7.09, 4.48], [5.52, 2.65, 1.91], [1.53, 4.73, 1.08], [0.59, 5.8, 1.23], [2.69, 8.51, 3.52], [4.14, 1.54, 7.63], [3.4, 6.44, 2.44], [6.1, 9.12, 5.79], [7.03, 8.98, 8.83], [6.56, 1.72, 4.05], [4.32, 6.56, 8.67], [8.66, 4.44, 8.42], [3.8, 5.42, 4.9], [8.89, 5.25, 2.1], [5.04, 7.7, 9.02], [5.67, 1.03, 5.12], [2.4, 7.14, 5.94], [4.85, 5.65, 7.66], [8.34, 9.25, 8.38], [3.25, 8.51, 1.16], [3.16, 9.21, 2.45], [7.94, 7.55, 6.6], [2.38, 9.28, 7.12], [4.61, 8.63, 0.58], [8.8, 6.4, 6.14], [8.69, 6.3, 3.19], [4.88, 1.36, 1.81], [2.79, 7.08, 1.25], [7.64, 3.81, 7.47], [0.32, 8.07, 1.62], [2.69, 4.95, 0.17], [6.57, 3.11, 8.28], [2.99, 6.53, 4.82], [1.42, 3.96, 4.71], [2.51, 9.24, 0.1], [8.64, 7.71, 2.64], [8.8, 8.56, 7.31], [3.77, 1.07, 2.65], [7.59, 4.53, 1.67], [0.19, 2.03, 8.36], [4.53, 4.91, 3.85], [1.29, 7.02, 1.52], [2.31, 8.57, 8.3], [5.41, 3.88, 4.29], [2.03, 6.37, 7.12], [6.9, 4.76, 6.4], [8.92, 0.91, 9.22], [1.78, 1.86, 8.35], [2.04, 7.14, 8.4], [0.03, 3.34, 9.12], [6.2, 5.86, 7.16], [2.64, 1.36, 7.2], [3.0, 6.39, 9.33], [5.75, 7.89, 3.46], [5.76, 3.84, 5.77], [2.93, 7.11, 3.55], [4.35, 5.33, 2.46], [7.24, 8.18, 5.31]], "H": [[0.93, 4.07, 6.83], [7.38, 2.14, 4.66], [1.61, 4.95, 5.11], [4.52, 0.55, 7.9], [2.11, 2.88, 8.43], [6.31, 8.74, 3.07], [5.37, 7.35, 2.63], [6.4, 9.38, 6.8], [5.79, 6.64, 5.13], [0.02, 4.42, 2.58], [0.13, 6.8, 5.43], [4.16, 2.11, 8.57], [2.56, 4.42, 8.64], [1.94, 4.63, 2.11], [7.52, 1.43, 6.53], [6.59, 6.94, 1.21], [0.36, 8.72, 6.91], [0.21, 6.23, 3.76], [4.9, 8.32, 3.97], [2.71, 5.51, 7.22], [5.21, 8.49, 5.94], [1.84, 3.97, 3.71], [8.16, 5.12, 9.1], [7.68, 7.86, 2.17]], "Si": [[8.99, 3.73, 4.87], [2.52, 2.73, 5.75], [5.66, 2.21, 6.69], [8.7, 2.36, 6.68], [3.85, 1.27, 4.51], [7.87, 1.14, 2.8], [0.17, 7.08, 9.27], [5.36, 4.33, 8.9], [3.99, 3.89, 1.19], [4.08, 4.45, 6.4], [0.4, 5.42, 7.3], [0.66, 0.41, 1.22], [2.3, 2.39, 1.57], [7.09, 2.97, 0.74], [0.58, 1.93, 2.96], [8.59, 8.87, 4.13], [7.29, 4.23, 3.42], [6.07, 5.57, 1.29], [0.88, 0.8, 4.91]]}}, "density": {"method": "It's an input.", "g_per_cm3": 2.79}, "pressure": {"method": "The static pressure at that density, in r²SCAN+rVV10 by our DFT code.", "known_error": "It was within 1.5 GPa of VASP's in 19 films. It depends on the quench, and isn't a prediction of a deposited film's stress.", "caution": "Some of these results are doubtful; see the notes after them.", "gpa": 16.5, "notes_on_the_results": {"caution": ["At this density the quenched network is strongly compressed, so the values below aren't those of a film that is free of stress."]}}, "thermal_conductivity": {"method": "Calculated by the harmonic theory of Allen and Feldman, in r²SCAN+rVV10 without spin, by our plane-wave PAW DFT code. That relaxed the cell's atoms again at its volume, to 0.003 eV/Å, and found its force constants by perturbation theory, at 500 eV and the k-point (¼, ¼, ¼). They were interpolated to 4×4×4 wavevectors. The long-ranged forces of the Born charges are left out in this cell, where the filled and empty levels at that k-point, which may be a defect's, lie within 0.5 eV, and the levels there are smeared by 0.05 eV. A mode's diffusivity sums its couplings to the others by the heat flux, and we gave that sum's delta function a Gaussian's standard deviation of 2.4 meV, which is four spacings of the lower half of the modes. The modes have Bose–Einstein statistics, and the structure is frozen at every temperature. Anharmonicity, the long free paths of sound waves, any electrons' heat and a film's interfaces are left out.", "known_error": "It failed its check, and can read far too low. For 17 films of silicon nitride, silicon and carbon at room temperature, it gave a median 0.7 of the measured value, and 0.4 to 1.0 for eight in ten. It told them apart no better than one constant does. Hydrogenated silicon came out at a third of the measured value, and a bulk diamond-like carbon at under a tenth. Three carbon films read 0.8 to 1.5 at room temperature, and 0.4 to 0.9 at 100 K.", "cautions": ["Some of these results are doubtful; see the notes after them."], "at_300_k_w_per_m_k": 1.27, "along_x_y_and_z_at_300_k_w_per_m_k": [1.09, 1.32, 1.39], "by_temperature_w_per_m_k": {"100 K": 0.415, "150 K": 0.686, "200 K": 0.919, "250 K": 1.11, "300 K": 1.27, "400 K": 1.49, "500 K": 1.63, "600 K": 1.73}, "notes_on_the_results": {"cautions": ["In this cell, halving or doubling the Gaussian changes the value at 100 K by 22%."]}}, "notes_on_the_results": {"remarks": ["1 of the 6 melts ended with crystallites or stacked layers, and is left out."]}, "run_times": ["r²SCAN+rVV10 relaxation, perturbation theory and Allen–Feldman sums in our DFT code (113 atoms): 356 s on 16 vCPUs (AMD EPYC)."]}